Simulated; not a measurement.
{"formula": "K3Ac2NpS6", "space_group": "C2/m", "property": "electric field gradients and quadrupole couplings", "method": {"name": "r²SCAN+rVV10", "program": "dft", "known_error": "In our tests on 74 crystals, none a known magnet or with a U, 83 quadrupole couplings lay typically 10% from the measured ones, but small ones can be far off, and in four salts with nearly degenerate d orbitals Fe's Mössbauer splittings were mostly 1.6 to 3 times too large."}, "notes": ["The gradients are for atoms at rest. Vzz is the tensor's principal value of largest size. A coupling is the size of eQVzz/h, for the isotope's tabulated quadrupole moment Q (Stone, IAEA, INDC(NDS)-0833, 2021). A site's number counts its element's sites in the structure's order.", "Spin–orbit coupling is left out, which can move the gradients at and beside Np. In our tests it moved some heavy elements' by next to nothing, and Bi's in Bi₂Se₃ by over half.", "We haven't compared a gradient at Ac with measurement, so the known error doesn't cover it.", "The gradients are those of the magnetic state, whose order, uneven filling of the orbitals or slight distortion can give a site a gradient or an asymmetry that the structure's symmetry forbids. Where it makes a site's atoms differ, the largest is given. An NQR line leaves out the hyperfine field of that order, which would split it.", "The remaining notes are on the crystal's structure and ground state.", "A partly filled 5f shell has several states in r²SCAN, and a calculation can end in one that is up to 0.1 eV per atom above the lowest, with another gap and another ranking of the magnetic orders.", "The ground state's moments on neptunium are the spins alone, without the orbital moments that spin–orbit coupling brings. The real moments on neptunium, and their order, may be quite different, or they may vanish.", "r²SCAN puts the filled 5f levels of neptunium too high and the empty ones too low, so the real gap may be much wider than r²SCAN's.", "With spin–orbit coupling a gap in r²SCAN+rVV10 is usually too narrow, so it needn't be nearer the real one than the gap without.", "r²SCAN+rVV10 can choose the wrong magnetic order, or give one to a crystal that really has none."], "structure": {"cell": {"a": 7.495, "b": 12.983, "c": 7.69, "beta": 108.99}, "sites": [["K", "2a", 0, 0, 0], ["K", "4g", 0, 0.333, 0], ["Ac", "4h", 0, 0.1666, 0.5], ["Np", "2d", 0, 0.5, 0.5], ["S", "4i", 0.2512, 0, 0.7138], ["S", "8j", 0.2318, 0.3398, 0.7149]], "relaxed_in": "r²SCAN+rVV10", "starting_structure": "a calculated one from the Alexandria database"}, "values": {"sites": {"K1": {"Vzz_1e21_V_per_m2": -1.23, "asymmetry": 0.49, "Vzz_axis": "at 41° to its shortest bond (to S)", "isotope": "39K", "quadrupole_coupling_size_MHz": 1.8, "highest_NQR_line_MHz": 0.936}, "K2": {"Vzz_1e21_V_per_m2": -1.01, "asymmetry": 0.02, "Vzz_axis": "along c", "isotope": "39K", "quadrupole_coupling_size_MHz": 1.47, "highest_NQR_line_MHz": 0.735}, "Ac": {"Vzz_1e21_V_per_m2": 15.7, "asymmetry": 0.02}, "Np": {"Vzz_1e21_V_per_m2": null}, "S1": {"Vzz_1e21_V_per_m2": 0.96, "asymmetry": 0.17, "isotope": "33S", "quadrupole_coupling_size_MHz": 1.61, "highest_NQR_line_MHz": 0.808}, "S2": {"Vzz_1e21_V_per_m2": 1.01, "asymmetry": 0.23, "isotope": "33S", "quadrupole_coupling_size_MHz": 1.7, "highest_NQR_line_MHz": 0.857}}}, "ground_state": {"method": "r²SCAN+rVV10", "program": "dft", "energy_above_hull_meV_per_atom": 6, "magnetic_order": "antiferromagnetic"}, "notes_on_the_results": {"notes": ["In 10²¹ V/m², Vzz comes out as +13.2 (asymmetry 0.07) at Np. That isn't given as a value, since the f shell may be partly filled, and this calculation can't be relied on for which of its orbitals are filled.", "The remaining notes are on the crystal's structure and ground state.", "The spins lie 7.5 Å or more apart and hardly couple, so they would be paramagnetic at all but the lowest temperatures."]}, "run_times": {"this_property": ["r²SCAN+rVV10 single point with electric field gradients (24 atoms, 72 k-points, spin-polarised): 29 min on 16 vCPUs (Intel Xeon)."]}}